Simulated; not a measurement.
{"formula": "AcIO4", "space_group": "P2_1/c", "property": "electric field gradients and quadrupole couplings", "method": {"name": "r²SCAN", "program": "dft", "known_error": "In our tests on 74 crystals, 83 quadrupole couplings of various elements lay typically 10% from the measured ones, and within 25% four times in five, though small ones can be far off."}, "notes": ["The gradients are for atoms at rest. Vzz is the tensor's principal value of largest size. A coupling is the size of eQVzz/h, for the isotope's tabulated quadrupole moment Q (Stone, IAEA, INDC(NDS)-0833, 2021). A site's number counts its element's sites in the structure's order.", "Spin–orbit coupling is left out, which can move the gradients at and beside I. In our tests it moved some heavy elements' by next to nothing, and Bi's in Bi₂Se₃ by over half.", "We haven't compared a gradient at Ac with measurement, so the known error doesn't cover it.", "The remaining notes are on the crystal's structure and ground state.", "The gap in r²SCAN is typically 20 to 30% too narrow, by our tests."], "caution": "Some of these results are doubtful; see the notes after them.", "structure": {"cell": {"a": 6.395, "b": 6.886, "c": 10.375, "beta": 124.95}, "sites": [["Ac", "4e", 0.1233, 0.0953, 0.3647], ["I", "4e", 0.4771, 0.5827, 0.6636], ["O", "4e", 0.2226, 0.1582, 0.641], ["O", "4e", 0.2498, 0.0499, 0.8834], ["O", "4e", 0.2562, 0.6624, 0.726], ["O", "4e", 0.421, 0.677, 0.0693]], "relaxed_in": "r²SCAN", "starting_structure": "a calculated one from the Alexandria database"}, "values": {"sites": {"Ac": {"Vzz_1e21_V_per_m2": 28.1, "asymmetry": 0.99}, "I": {"Vzz_1e21_V_per_m2": -47.3, "asymmetry": 0.19, "Vzz_axis": "at 40° to its shortest bond (to O)", "isotope": "127I", "quadrupole_coupling_size_MHz": 786, "highest_NQR_line_MHz": 234}, "O1": {"Vzz_1e21_V_per_m2": 13.5, "asymmetry": 0.26, "isotope": "17O", "quadrupole_coupling_size_MHz": 8.35, "highest_NQR_line_MHz": 2.47}, "O2": {"Vzz_1e21_V_per_m2": 7.41, "asymmetry": 0.26, "isotope": "17O", "quadrupole_coupling_size_MHz": 4.59, "highest_NQR_line_MHz": 1.36}, "O3": {"Vzz_1e21_V_per_m2": 9.72, "asymmetry": 0.17, "isotope": "17O", "quadrupole_coupling_size_MHz": 6.02, "highest_NQR_line_MHz": 1.79}, "O4": {"Vzz_1e21_V_per_m2": 15.3, "asymmetry": 0.26, "isotope": "17O", "quadrupole_coupling_size_MHz": 9.48, "highest_NQR_line_MHz": 2.81}}}, "ground_state": {"method": "r²SCAN", "program": "dft", "energy_above_hull_meV_per_atom": 29, "magnetic_order": "none"}, "notes_on_the_results": {"notes": ["By Löwdin's projections, I's p orbital along the axis of Vzz holds 1.11 electrons, and the two across it 0.85 each on average. These counts move charge from anions to cations, so they compare only between sites with like neighbours, and to about 0.03 electron. In our tests such counts followed large changes of a gradient, but not always those of about 10%.", "Where the asymmetry is near 1, Vzz's sign and axis say little."]}, "run_times": {"this_property": ["r²SCAN single point with electric field gradients (24 atoms, 120 k-points): 37 s on 16 vCPUs (Intel Xeon).", "r²SCAN single point (24 atoms, 120 k-points): 58 s on 16 vCPUs (Intel Xeon).", "Together these used 25 vCPU-minutes."]}}